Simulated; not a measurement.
{"formula": "Sn4Sb3Se", "space_group": "Cmmm", "property": "orbital make-up of the electronic states", "method": {"name": "r²SCAN+rVV10, with Löwdin's projections of the states", "program": "our DFT code", "known_error": "In our tests on 61 crystals, our DFT code and VASP agreed within 0.05 eV on a centre and 1 point on a share nine times in ten, but another choice of orbitals often changes a share by 10 to 60% of itself, and typically moves a centre by 0.1 eV, or by 0.3 for an early metal's d and 0.7 for a metal's p."}, "notes": ["Our DFT code projects the states on free atoms' orbitals, made orthogonal by Löwdin's method, and our own script averages over energy, so counts and shares are approximate.", "A shell's centre is the mean energy of the middle 80% of its filled states, over all its element's atoms, and its marks are the means around their 10% and 90% points. Its count includes its share of the bonds, so a formally empty shell has one too.", "Energies are from the Fermi level, and states are counted down to −17 eV. A shell may have gaps between its marks, so its centre is a mean and needn't be a level. Weight in a distant band can pull a mark far out, and the centre too.", "Densities of states are of both spins, and are converged to about 5%, except beside narrow peaks and in dips. Those at the Fermi level are averaged over about 0.1 eV, so beside a steep edge they take in its tail.", "The rest of the states lies in shells that aren't named, such as most elements' outer s, or in no orbital, as between the atoms.", "These states are calculated without spin–orbit coupling, which would split Sb 5p, Se 4p and Sn 5p."], "structure": {"cell": {"a": 8.582, "b": 12.158, "c": 4.273}, "sites": [["Sn", "4g", 0.2483, 0, 0], ["Sn", "4j", 0, 0.2512, 0.5], ["Sb", "2c", 0.5, 0, 0.5], ["Sb", "4e", 0.25, 0.25, 0], ["Se", "2d", 0, 0, 0.5]], "relaxed_in": "r²SCAN+rVV10", "starting_structure": "a calculated one from the Alexandria database"}, "values": {"filled_shells": {"Sn 5s": {"electrons_per_atom": 1.6, "centre_eV": -6.77, "lower_mark_eV": -10.4, "upper_mark_eV": -1.7}, "Sn 5p": {"electrons_per_atom": 2.2, "centre_eV": null, "lower_mark_eV": null, "upper_mark_eV": -0.8}, "Sb 5s": {"electrons_per_atom": 1.6, "centre_eV": -9.3, "lower_mark_eV": -11.3, "upper_mark_eV": -4.4}, "Sb 5p": {"electrons_per_atom": 3.4, "centre_eV": -3.04, "lower_mark_eV": -7.4, "upper_mark_eV": -0.7}, "Se 4p": {"electrons_per_atom": 4.4, "centre_eV": -3.26, "lower_mark_eV": -6.3, "upper_mark_eV": -1.1}}, "states_at_the_fermi_level_per_eV_per_atom": 0.36, "mean_states_per_eV_per_atom_in_ranges_from_the_fermi_level": {"−1.5 to 0 eV": 0.49, "−0.3 to 0 eV": 0.36, "0 to 0.3 eV": 0.45, "0 to 1.5 eV": 0.34}, "shares_at_the_fermi_level_percent": {"Sb 5p": 37, "Sn 5p": 30, "Sn 5s": 18, "Se 4p": 9, "Sb 5s": 3, "the rest": 3}, "states_at_the_fermi_level_per_eV_per_atom_of_its_element": {"Sn 5s": 0.13, "Sn 5p": 0.21, "Sb 5s": 0.025, "Sb 5p": 0.35, "Se 4p": 0.26}}, "ground_state": {"method": "r²SCAN+rVV10", "program": "our DFT code", "energy_above_hull_meV_per_atom": 38, "magnetic_order": "none"}, "notes_on_the_results": {"notes": ["Part of Sn 5p lies far down, among the s bands, which pull its lower mark down to −10.2 eV, and can pull its centre too, which comes out at −3.71 eV, so neither is given as a value.", "Within 1.5 eV of the Fermi level the density of states, per eV and atom and averaged over about 0.1 eV, is highest (0.59) at the upper end of that range. Within 1.5 eV of the Fermi level it is lowest (0.092) at +1.05 eV."]}, "run_times": {"this_property": ["Our DFT code, r²SCAN+rVV10 single point with density of states (8 atoms, 200 k-points, 1,500-point k-mesh for the density of states): 27 s on 16 vCPUs (AMD EPYC)."]}}